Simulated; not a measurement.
{"formula": "VPd8Cu2", "space_group": "C2/m", "property": "magnetocrystalline anisotropy and orbital moments", "method": {"name": "r²SCAN with spin–orbit coupling, in the projected form, by second variation, summed by tetrahedra", "program": "dft", "known_error": "On 20 ferromagnetic metals in our tests, given their measured structures and orders, it had the measured easy direction for 16 and the anisotropy constant within a factor of two for 10, but another order can reverse its sign. r²SCAN has no unique form for spins that can tilt. On 60 random magnets with small cells, in the DFT code but with smearing, older PAW data and coarser k-meshes, the spin–orbit part in its multicollinear form, which we trust less, differed from the projected form's by a median of 21%, and had the other sign for 6. In the projected form, second variation came within 10% of self-consistent runs for 56 of the 58 of those that had both."}, "notes": ["The anisotropy is for 0 K, and includes the dipolar energy. We haven't tested the orbital moments against measurements.", "An element's sites are numbered as they come in the structure.", "The remaining notes are on the crystal's structure and ground state.", "r²SCAN can give a metal moments that are too large, or that the real one lacks, and can choose the wrong order."], "structure": {"cell": {"a": 13.706, "b": 3.904, "c": 6.077, "beta": 106.12}, "sites": [["V", "2a", 0, 0, 0], ["Pd", "4i", 0.0956, 0, 0.4532], ["Pd", "4i", 0.1807, 0, 0.9153], ["Pd", "4i", 0.3616, 0, 0.8128], ["Pd", "4i", 0.455, 0, 0.2686], ["Cu", "4i", 0.2738, 0, 0.3644]], "relaxed_in": "r²SCAN", "starting_structure": "a calculated one from the Alexandria database"}, "values": {"anisotropy_constant_MJ_per_m3": 0.61, "anisotropy_energy_meV_per_magnetic_atom": 0.59, "easy_axis": "[0.60 0 1]", "hard_axis": "[−0.26 0 1]", "direction_is_clear_of_the_k_point_error": true, "spin_magnetisation_T": 0.07, "orbital_moments_μB": {"spins along [0.60 0 1]": {"V": 0.013, "Pd1": 0.013, "Pd2": 0.018, "Pd3": 0.013, "Pd4": 0.024}, "spins along b": {"V": 0.027, "Pd1": 0.013, "Pd2": 0.015, "Pd3": 0.01, "Pd4": 0.019}}}, "ground_state": {"method": "r²SCAN", "program": "dft", "energy_above_hull_meV_per_atom": 20, "magnetic_order": "ferromagnetic"}, "notes_on_the_results": {"notes": ["Spin–orbit coupling is added to the collinear state by second variation. In r²SCAN the spin moments within atomic spheres are V 1.43, Pd1 −0.07, Pd2 −0.10, Pd3 −0.05, Pd4 −0.12 μB.", "The easiest direction is [0.60 0 1]. Spins along b cost 0.59 meV per magnetic atom more, and along [−0.26 0 1], the hardest, 1.18. The barrier between the first two is K = 0.61 MJ/m³, to within about 0.24 from the k-points and how they are summed.", "In meV per magnetic atom, the energy along b less that along [0.60 0 1] is made of +0.133 from spin–orbit coupling in second variation with smearing, +0.467 from removing the smearing and −0.005 from the dipolar fields between the atoms (without a sample's shape). Half the change in each element's spin–orbit energy is V +0.041, Pd +0.132, Cu −0.023. That splits what two elements cause together equally between them, and would add up to the first part if second order were exact. The shares leave out what removing the smearing adds, so they are at best a rough guide to which element causes the anisotropy.", "Orbital moments are means over a site's atoms, projected on orthogonalised (Löwdin) atomic orbitals, in second variation, and positive where parallel to the atom's spin.", "The anisotropy field 2|K|/M would be 20.9 T and the hardness 11.96, but no field, magnetic hardness or energy product is given as a value where μ₀M is under 0.2 T.", "The dipolar part is summed over the spin density of the run without spin–orbit coupling. It leaves out each atom's field on itself, taking an atom to be all the points that lie nearest to it.", "In its projected form, r²SCAN sees the spin density only along the direction that is being tested, so a tilt of the spins away from that direction has no exchange field.", "The finest k-mesh has 7,290 points. The directions' energies are summed on it by tetrahedra, which have no smearing but converge more slowly with the k-mesh. The density, the spin and orbital moments and the elements' shares have a Gaussian smearing of 0.1 eV. The PAW data and the cutoff, of 495 eV, are the defaults of the DFT code."]}, "run_times": {"this_property": ["r²SCAN single point (11 atoms, 270 k-points, spin-polarised): 42 s on 8 vCPUs (Intel Xeon).", "NumPy and SciPy, dipolar sum over the spin density: 4 s on 8 vCPUs (Intel Xeon).", "r²SCAN single point with force-theorem magnetic anisotropy, continued from the converged state, 2 runs (11 atoms, 270 k-points, spin-polarised): 4.3 min (2,160-point k-mesh for the non-self-consistent bands) and 13 min (7,290-point k-mesh for the non-self-consistent bands) on 8 vCPUs (Intel Xeon).", "Together these used 2.4 vCPU-hours."]}}